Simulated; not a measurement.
{"formula": "Gd", "space_group": "Fm-3m", "property": "orbital make-up of the electronic states", "method": {"name": "r²SCAN, with Löwdin's projections of the states", "program": "our DFT code", "known_error": "In our tests on 61 crystals, our DFT code and VASP agreed within 0.05 eV on a centre and 1 point on a share nine times in ten, but another choice of orbitals often changes a share by 10 to 60% of itself, and typically moves a centre by 0.1 eV, or by 0.3 for an early metal's d and 0.7 for a metal's p."}, "notes": ["Our DFT code projects the states on free atoms' orbitals, made orthogonal by Löwdin's method, and our own script averages over energy, so counts and shares are approximate.", "A shell's centre is the mean energy of the middle 80% of its filled states, over all its element's atoms, and its marks are the means around their 10% and 90% points. Its count includes its share of the bonds, so a formally empty shell has one too.", "r²SCAN puts Gd's filled 4f states about 3 eV too high, and its empty ones too low.", "Energies are from the Fermi level, and states are counted down to −12 eV, or −17 for Gd 5d. A shell may have gaps between its marks, so its centre is a mean and needn't be a level. Weight in a distant band can pull a mark far out, and the centre too.", "Densities of states are of both spins, and are converged to about 5%, except beside narrow peaks and in dips. Those at the Fermi level are averaged over about 0.1 eV, so beside a steep edge they take in its tail.", "The rest of the states lies in shells that aren't named, such as most elements' outer s, or in no orbital, as between the atoms. Most metals' empty p shells aren't projected on, so their neighbours' counts and shares take in part of that weight.", "The d shell of Gd is wide enough to take in part of the neighbours' states, so its weight in the filled states and at the Fermi level can be too high.", "These states are calculated without spin–orbit coupling, which would split Gd 4f.", "The remaining notes are on the crystal's structure and ground state.", "r²SCAN can choose the wrong magnetic order in a metal."], "caution": "The crystal's structure or ground state is in some doubt; see the notes after the results.", "structure": {"cell": {"a": 5.184}, "sites": [["Gd", "4a", 0, 0, 0]], "relaxed_in": "r²SCAN", "starting_structure": "a calculated one from the Materials Project"}, "values": {"filled_shells": {"Gd 5d": {"electrons_per_atom": 2.1, "centre_eV": -1.17, "lower_mark_eV": -2.4, "upper_mark_eV": -0.3}, "Gd 4f": {"electrons_per_atom": 7.0, "centre_eV": -5.78, "lower_mark_eV": -5.8, "upper_mark_eV": -5.7}}, "states_at_the_fermi_level_per_eV_per_atom": 0.96, "mean_states_per_eV_per_atom_in_ranges_from_the_fermi_level": {"−1.5 to 0 eV": 1.15, "−0.3 to 0 eV": 1.0, "0 to 0.3 eV": 1.55, "0 to 1.5 eV": 4.18}, "shares_at_the_fermi_level_percent": {"Gd 5d": 84, "Gd 4f": 3, "the rest": 13}, "states_at_the_fermi_level_per_eV_per_atom_of_its_element": {"Gd 5d": 0.81, "Gd 4f": 0.027}}, "ground_state": {"method": "r²SCAN", "program": "our DFT code", "energy_above_hull_meV_per_atom": 64, "magnetic_order": "antiferromagnetic"}, "notes_on_the_results": {"notes": ["Within 1.5 eV of the Fermi level the density of states, per eV and atom and averaged over about 0.1 eV, is highest (18.83) at +1.45 eV. Within 1.5 eV of the Fermi level it is lowest (0.91) at −0.65 eV.", "The remaining notes are on the crystal's structure and ground state.", "Another structure of this formula, a measured one (COD 9010991) in space group P6_3/mmc, lies 64 meV per atom below the crystal.", "In its magnetic order, a distortion strains the crystal by up to 0.5% and shifts atoms by up to 0.08 Å, which is averaged out in the structure that is given."]}, "run_times": {"this_property": ["Our DFT code, r²SCAN single point with density of states (4 atoms, 11×11×11 k-mesh, 21×21×21 k-mesh for the density of states, spin-polarised): 85 s on 16 vCPUs (AMD EPYC)."]}}